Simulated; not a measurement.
{"formula": "OsSb2", "space_group": "Pnnm", "property": "the band gap in LAK, TASK, mTASK or HLE17, semilocal stand-ins for a hybrid", "method": {"name": "a meta-GGA made for gaps, starting from the crystal as relaxed in r²SCAN", "program": "VASP 6.6.1", "settings": {"functional": "mTASK"}, "run_in": "mTASK", "in_general": "Each meta-GGA is self-consistent on the ground state's structure and magnetic order, without spin–orbit coupling. In our tests against measured gaps, mean errors for s–p semiconductors and wide-gap insulators were: TASK +0.1 and −0.5 eV, mTASK +0.4 and +0.5, LAK −0.2 and −2.4, HLE17 −0.3 and −1.7, and r²SCAN −0.6 and −2.5. All were low for oxides with empty d shells, and TASK averaged −0.7 in oxides and fluorides. VASP gives the levels, and our own scripts find the band edges. Any check in GPAW calls Libxc through a wrapper of our own for LAK and HLE17, and makes some of its PAW files afresh."}, "structure": {"cell": {"a": 5.967, "b": 6.723, "c": 3.243}, "sites": [["Os", "2a", 0, 0, 0], ["Sb", "4g", 0.1819, 0.3589, 0]], "relaxed_in": "r²SCAN", "starting_structure": "a measured one from the Crystallography Open Database"}, "values": {"band_gap_in_mTASK_in_eV": 0.64, "excess_of_the_least_direct_gap_over_the_band_gap_in_mTASK_in_eV": 0.49}, "notes_on_the_results": {"notes": ["Band gap in mTASK, by VASP, on the structure that r²SCAN gave: 0.64 eV, indirect, from the zone-boundary point k = (0.5, 0.5, 0.5) to a point near k = (0, 0, 0.25). The least direct gap is 1.13 eV, at a point near k = (0, 0.23, 0.26). Here k is in the reciprocal axes of the conventional cell.", "Band gap in r²SCAN itself, by our DFT code in the ground state: 0.50 eV, indirect, from the zone-boundary point k = (0.5, 0.5, 0.5) to a point near k = (0, 0, 0.25)."]}, "run_times": {"this_calculation": ["VASP, mTASK ground state and band-edge search (6 atoms, 144 k-points): 1.9 min on 16 vCPUs (Intel Xeon)."]}}